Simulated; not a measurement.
{"reaction": "[In(NMe2)]2 → 2 In(NMe2)", "what": "Splitting the dimer of (dimethylamido)indium, in the gas", "ligands": {"NMe2": "dimethylamido"}, "about": "Each species is calculated as one uncharged molecule in vacuum, in its lowest form found, whatever its form in a real solid, liquid or vapour. Molecules are chosen to fill series, and some have never been made.", "series": ["Splitting the dimer of M(NMe2), in the gas", "Splitting the dimer of InZ, in the gas"], "method": {"program": "The DFT code, in Gaussian basis sets, with all electrons and scalar relativity (X2C).", "structures": "Shapes, conformers and spins were searched with the learned potential OrbMol-v2. The lowest few of each spin were then relaxed in PBE0-D3(BJ), which also gave the harmonic vibrations. That used x2c-TZVPPall on C and H, and the energies' basis on other atoms.", "energies": "Single points on those structures, each with a search for lower electronic states, in x2c-TZVPPall (quadruple zeta from K on) with added diffuse functions, and with no counterpoise correction. Open shells are unrestricted, and so is a singlet where that lowers it. Each species has the spin that is lowest in ωB97M-V, which is the main method. ωB97M(2) is a double hybrid.", "CCSD(T)": "On restricted Hartree–Fock orbitals, in x2c-TZVPPall, plus MP2's change on going to x2c-QZVPPall with added diffuse functions. Hf to Hg instead have cc-pwCVTZ-PP and cc-pwCVQZ-PP, with core potentials. The valence is correlated, with any shells just under it, and the rest is frozen. It isn't extrapolated to a complete basis.", "thermal_terms": "An ideal gas at 1 bar, of rigid rotors with PBE0-D3(BJ)'s unscaled harmonic vibrations. The entropy of modes under about 100 cm⁻¹ is damped by Grimme's formula. Only one conformer counts, so entropies and free energies of floppy molecules are rough. All the methods share these terms, and the spin–orbit shift.", "charges_and_bond_orders": "Intrinsic charges and spin populations come from the DFT code's own form of intrinsic atomic orbitals, and bond orders are Wiberg–Mayer indices in similar orbitals.", "spin_orbit_coupling": "Its shift is that of self-consistent two-component PBE0, in a triple-zeta basis with spin–orbit core potentials on heavy atoms. A light degenerate radical has its first-order lowering instead, and a free F, Cl or Br atom has its hydride's shift plus that lowering (an atom's from the DFT code's built-in PBE atom)."}, "check_against_measurements": "This reaction counts as unchecked, as the check had too few cases like it. On 20 measured enthalpies of splitting dimers (halides of Li, Na, K, Al, Ga, In, Sn and Fe, and Al2Me6), ωB97M-V is off by a mean of 5 kJ/mol (3.1%), and passes the marks that were set beforehand.", "check_of_the_search": "Of 139 random reactions that were searched again, with 2.5 times the effort and other random starts, 0 of 263 species and 2 of 32 saddles came out over 4 kJ/mol lower. The largest fall in a barrier was 41 kJ/mol (13%). The reaction enthalpies moved by a mean of 0.1 kJ/mol (0.04%). That leaves out 1 whose repeat hadn't ended.", "products_less_reactants": {"enthalpy_at_298_K_kJ_per_mol": {"ωB97M-V": 115.6, "PBE0-D3(BJ)": 109.1, "r²SCAN-D4": 114.7, "ωB97M(2)": 117.0, "CCSD(T)": 120.2}, "agreement": "The 5 values agree on its sign. They span 11 kJ/mol, or 10% of ωB97M-V's.", "its_parts_kJ_per_mol": {"ωB97M-V electronic energy": 120.8, "spin–orbit shift": -0.2, "PBE0-D3(BJ) zero-point energy": -3.4, "heating to 298 K": -1.7}, "PBE0-D3(BJ)_entropy_at_298_K_J_per_mol_K": 170, "ωB97M-V_Gibbs_energy_at_1_bar_kJ_per_mol": {"298 K": 65, "500 K": 29, "700 K": -7}, "D3(BJ)_dispersion's_part_of_PBE0's_value_kJ_per_mol": 17.8}, "ceilings_on_the_rate": {"method": "A rough ceiling, as no path was searched: the equilibrium constant, times the rate at which the two products would rejoin if every collision of hard spheres 5 Å across did so, and at most kT/h. A barrier to rejoining, a change of spin or the need to line up makes the real rate lower, perhaps by powers of ten. It's the forward rate alone, in the high-pressure limit, so a small molecule at a reactor's pressure can be far slower, and a surface far faster. The rates aren't checked against measurements, and an error of 10 kJ/mol changes one 8-fold at 300 °C. The methods share their entropies, whose error can be tenfold too, and isn't in the spread.", "200 °C": {"log10_of_the_rate_per_s": {"ωB97M-V": 5.6, "PBE0-D3(BJ)": 6.4, "r²SCAN-D4": 5.7, "ωB97M(2)": 5.5, "CCSD(T)": 5.1}, "spread_across_methods_in_powers_of_ten": 1.2, "in_ωB97M-V": {"set_by": "the products' parting", "ΔH_kJ_per_mol": 113, "log10_of_the_prefactor_of_exp(−ΔH/RT)_per_s": 18.1}}, "300 °C": {"log10_of_the_rate_per_s": {"ωB97M-V": 7.9, "PBE0-D3(BJ)": 8.5, "r²SCAN-D4": 7.9, "ωB97M(2)": 7.7, "CCSD(T)": 7.5}, "spread_across_methods_in_powers_of_ten": 1.0, "in_ωB97M-V": {"set_by": "the products' parting", "ΔH_kJ_per_mol": 111, "log10_of_the_prefactor_of_exp(−ΔH/RT)_per_s": 18.0}}, "400 °C": {"log10_of_the_rate_per_s": {"ωB97M-V": 9.4, "PBE0-D3(BJ)": 9.9, "r²SCAN-D4": 9.5, "ωB97M(2)": 9.3, "CCSD(T)": 9.1}, "spread_across_methods_in_powers_of_ten": 0.9, "in_ωB97M-V": {"set_by": "the products' parting", "ΔH_kJ_per_mol": 109, "log10_of_the_prefactor_of_exp(−ΔH/RT)_per_s": 17.9}}}, "species": [{"species": "[In(NMe2)]2", "name": "(dimethylamido)indium dimer", "formula": "C4H12In2N2", "spin": "singlet", "starts_relaxed": {"by the learned potential": 48, "by DFT, until clearly higher": 2}, "in_PBE0-D3(BJ)": {"bonds_to_the_centre": [{"ligand": "NMe2", "count": 2, "binds": "bridging", "distances_Å": {"In–N": [2.347, 2.348]}, "sum_of_those_bonds'_orders": 0.98, "ligand's_intrinsic_charge_e": -0.37}], "angles_degrees": {"N–In–N": [79]}, "distance_between_the_centres_Å": 3.584, "bond_order_between_the_centres": 0.07, "centre's_charge_e": {"intrinsic": 0.37, "Bader": 0.62}, "dipole_moment_D": 0.38, "highest_filled_level_eV": -4.99, "orbital_gap_eV": 3.43, "zero_point_energy_kJ_per_mol": 424.1, "entropy_at_298_K_J_per_mol_K": 480, "strongest_harmonic_infrared_bands_[cm⁻¹,km/mol]": [[394, 218], [933, 193], [2955, 450], [2987, 156], [3054, 61]], "atoms_Å": "In 0.000 0.000 0.000; C 0.168 -2.316 -2.217; N -0.795 -1.335 -1.759; C -2.020 -2.005 -1.368; H 0.417 -3.051 -1.436; H -0.198 -2.886 -3.085; H 1.103 -1.833 -2.518; H -2.767 -1.285 -1.015; H -1.859 -2.730 -0.554; H -2.476 -2.564 -2.200; In -1.248 0.338 -3.342; C -0.127 2.785 -1.592; N -0.966 1.621 -1.397; C -2.253 2.033 -0.872; H -0.567 3.502 -2.302; H 0.049 3.334 -0.654; H 0.853 2.498 -1.988; H -2.909 1.170 -0.714; H -2.781 2.721 -1.552; H -2.164 2.554 0.094"}}, {"species": "In(NMe2)", "name": "(dimethylamido)indium", "formula": "C2H6InN", "spin": "singlet", "spins_tried": ["singlet", "triplet"], "starts_relaxed": {"by the learned potential": 22, "by DFT, until clearly higher": 2}, "in_PBE0-D3(BJ)": {"bonds_to_the_centre": [{"ligand": "NMe2", "count": 1, "distances_Å": {"In–N": 2.089}, "bond_order": 0.95, "relaxed_force_constant_N_per_m": 222, "ligand's_intrinsic_charge_e": -0.4}], "centre's_charge_e": {"intrinsic": 0.4, "Bader": 0.59}, "dipole_moment_D": 0.35, "highest_filled_level_eV": -5.56, "orbital_gap_eV": 4.09, "zero_point_energy_kJ_per_mol": 210.4, "entropy_at_298_K_J_per_mol_K": 325, "strongest_harmonic_infrared_bands_[cm⁻¹,km/mol]": [[980, 133], [1232, 44], [2944, 321], [2968, 122], [3052, 72]], "atoms_Å": "In 0.000 0.000 0.000; C -3.046 -0.691 0.078; N -1.780 -0.803 0.744; C -1.875 -1.528 1.979; H -2.950 -0.133 -0.860; H -3.797 -0.166 0.691; H -3.476 -1.675 -0.173; H -2.242 -2.557 1.832; H -0.898 -1.602 2.468; H -2.561 -1.047 2.695"}}], "notes_on_the_results": {"remarks": ["The dimer is bridged by 2 NMe2."]}, "run_times": ["search over shapes, conformers and spins, with the learned potential OrbMol-v2, 2 runs (10 to 20 atoms): 26 to 92 s each on 4 vCPUs (AMD EPYC).", "PBE0-D3(BJ) relaxations and vibrations, in the DFT code (20 atoms): 595 s on 8 vCPUs (AMD EPYC).", "single points in four functionals, with PBE0's charges and bond orders, in the DFT code (20 atoms): 228 s on 8 vCPUs (AMD EPYC).", "PBE0-D3(BJ) relaxations and vibrations, in the DFT code (10 atoms): 197 s on 4 vCPUs (AMD EPYC).", "single points in four functionals, with PBE0's charges and bond orders, in the DFT code (10 atoms): 80 s on 4 vCPUs (AMD EPYC).", "PBE0 single points without and with spin–orbit coupling, in the DFT code (20 atoms): 22 s on 8 vCPUs (AMD EPYC).", "CCSD(T) in a triple-zeta basis, and MP2 in a quadruple-zeta one, in the DFT code (20 atoms): 440 s on 32 vCPUs (AMD EPYC).", "PBE0 single points without and with spin–orbit coupling, in the DFT code (10 atoms): 8 s on 4 vCPUs (AMD EPYC).", "CCSD(T) in a triple-zeta basis, and MP2 in a quadruple-zeta one, in the DFT code (10 atoms): 24 s on 16 vCPUs (AMD EPYC)."]}